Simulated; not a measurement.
{"formula": "K3Y3PuS8", "space_group": "R-3m", "property": "magnetic ground state among collinear orders", "method": {"name": "r²SCAN+rVV10", "program": "dft", "known_error": "On compounds of Ce, Yb and the actinides in our tests, it told rightly whether a magnet has a net moment or is an antiferromagnet in 29 of 41, and gave moments to 30 of 43 that have no magnetic order."}, "notes": ["The moments are spins alone, and a site's is that within a sphere whose radius is about 0.4 of its atom's shortest bond.", "A label such as S2 counts that element's sites, in the structure's order.", "The values with spin–orbit coupling rest on a further run, with no atom moved and the spins started along c. All the others leave it out. A small change in an actinide's spin doesn't show that the coupling matters little.", "A partly filled 5f shell has several states in r²SCAN, and a calculation can end in one that is up to 0.1 eV per atom above the lowest, with another gap and another ranking of the magnetic orders.", "The moments on plutonium are the spins alone, without the orbital moment, which opposes the spin and is usually as large or larger. The real moments on plutonium, and their order, may be quite different, or they may vanish.", "r²SCAN puts the filled 5f levels of plutonium too high and the empty ones too low, so the real gap may be much wider than r²SCAN's.", "With spin–orbit coupling a gap in r²SCAN+rVV10 is usually too narrow, so it needn't be nearer the real one than the gap without."], "caution": "Some of these results are doubtful; see the notes after them.", "values": {"magnetic_order": "ferromagnetic", "kind_of_order_is_decided_in_this_method": false, "net_moment_μB_per_formula_unit": 4.0, "magnetisation_T": 0.11, "site_moments_μB": {"Pu": 4.0, "S2": -0.04}, "with_spin_orbit": {"sizes_of_spin_moments_μB": {"Pu": 3.79}, "net_spin_moment_μB_per_formula_unit": 3.86}, "without_it_on_the_same_k_points": {"sizes_of_spin_moments_μB": {"Pu": 4.0}, "net_spin_moment_μB_per_formula_unit": 4.0}, "list_of_orders_from_another_structure_or_filling": [{"order": "spins opposed in 2/3 of the Pu–Pu pairs at 8.04 Å and 1/3 at 8.65 Å", "energy_meV_per_magnetic_atom": -99}, {"order": "spins opposed in 2/3 of the Pu–Pu pairs at 8.04 Å and 2/3 at 8.65 Å", "energy_meV_per_magnetic_atom": -99}, {"order": "spins opposed in none of the Pu–Pu pairs at 8.04 Å and all at 8.65 Å", "energy_meV_per_magnetic_atom": -0.3}, {"order": "parallel spins", "energy_meV_per_magnetic_atom": 0}]}, "structure": {"cell": {"a": 8.009, "c": 22.028}, "sites": [["K", "9d", 0.5, 0, 0.5], ["Y", "9e", 0.5, 0, 0], ["Pu", "3a", 0, 0, 0], ["S", "6c", 0, 0, 0.2656], ["S", "18h", 0.1641, 0.8359, 0.0662]], "relaxed_in": "r²SCAN+rVV10", "starting_structure": "a calculated one from the Alexandria database"}, "ground_state": {"method": "r²SCAN+rVV10", "program": "dft", "energy_above_hull_meV_per_atom": 24}, "notes_on_the_results": {"notes": ["By their coarse meshes of k-points, the list's energies can be several meV off.", "The magnetic order is undecided, since the lowest states are too close to rank with confidence. One of them has opposed spins and no net moment, and the values are for another.", "This is the lowest state found from four collinear starts. The list's distances and energies, per Pu, are from rougher runs with fewer k-points, on the structure to which parallel spins first relaxed. With the two compared states relaxed and with the full k-points, the best other state lies 0.4 meV per Pu higher. The gap depends on the order: in r²SCAN+rVV10 and on the same k-points, another state, with opposed spins and no net moment, has a gap that is 0.15 eV wider.", "Parallel spins gain 109 meV per Pu by a distortion that changes the crystal's symmetry, to which an opposed order led, and the comparison allows for that. Much of that gain may come from another filling of the f orbitals, and not from the atoms' moves.", "The list is from before parallel spins gained 109 meV per Pu, so its differences hold much of that gain, and aren't couplings of the spins.", "A run with spin–orbit coupling can settle in several states, so it was started both afresh and from the saved density of a run without the coupling. The start from the density gives the values with the coupling, since it ended 40 meV per Pu atom below the fresh start, which had a gap of 0.94 eV. These starts can't rule out a still lower state. Each run that read the density was on the DFT code, and its time includes a repeat of the run that saved it."]}}